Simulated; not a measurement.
{"formula": "Zn4P6ON12", "space_group": "I-43m", "property": "point defect", "of": {"defect": "O vacancy"}, "method": {"name": "DD-RSH-CAM supercell at one k-point, with the atoms held where r²SCAN left them after a search in PBEsol, and corrected for its size", "program": "VASP 6.6.1, with our DFT code for the band gap and the permittivities, and pydefect 0.10.1 for the correction", "known_error": "Seven anion vacancies' levels were 0.2 eV from measured ones on average."}, "notes": ["Charges from +2 to 0 were calculated, in a supercell of 92 atoms whose images lie 11.3 Å apart. There, at one mean-value k-point, away from Γ, VASP relaxed seven defect structures with PBEsol, and then, with r²SCAN, the best at each charge that the defect held. A relaxation stops, often at its first step in the second functional, once it is predicted to gain under 4 meV more in the first or 8 meV in the second, and that gain is counted. One that runs out of steps may have up to 50 meV left. The size correction (after Kumagai and Oba) uses a static permittivity of 8.6.", "In our tests on nine oxides of Zn, Cd or main-group metals, DD-RSH-CAM's gap was always wider than the measured one, by 0.7 eV on average. So this gap may be too wide, and levels may lie nearer one edge or both than is given.", "The remaining notes are on the crystal's structure and ground state.", "The gap in r²SCAN is typically 20 to 30% too narrow, by our tests."], "caution": "Some of these results are doubtful; see the notes after them.", "structure": {"cell": {"a": 8.023}, "sites": [["Zn", "8c", 0.1483, 0.1483, 0.1483], ["P", "12d", 0.25, 0.5, 0], ["O", "2a", 0, 0, 0], ["N", "24g", 0.1374, 0.1374, 0.4015]], "relaxed_in": "r²SCAN", "starting_structure": "a calculated one from the Materials Project"}, "values": {"host_band_gap_eV": 5.69, "stable_charges": [2, 0], "further_charges_may_be_stable": true, "transition_levels": [{"charges": "+2/0", "above_valence_band_eV": 2.54, "below_conduction_band_eV": 3.15}]}, "ground_state": {"method": "r²SCAN", "program": "our DFT code", "energy_above_hull_meV_per_atom": 0, "magnetic_order": "none"}, "notes_on_the_results": {"notes": ["VASP then ran DD-RSH-CAM on three of the defect's structures and on the perfect cell, with the atoms held. Those are the states that were stable in r²SCAN or might become so, and the hybrid hasn't tested any other charge. The valence-band top is the perfect cell's highest level, moved by r²SCAN's step from its k-point to the true top, and the gap of 5.7 eV is DD-RSH-CAM's by our DFT code. DD-RSH-CAM's share of exact exchange falls from 100% at short range to 24% at long range, which is the inverse of the crystal's electronic permittivity, and is half way between at 0.3 Å.", "As the Fermi level rises through the gap, the defect's charge goes from +2 to 0. (+2/0) lies 2.54 eV above the valence-band top and 3.15 eV below the conduction-band bottom. It takes more than one electron at once (negative U), and there the charge +1 lies 0.16 eV higher. No negative state was found to be stable in the gap.", "Counting from the valence-band top, the study from r²SCAN's energies, in HSE06's gap of 4.6 eV, has (+2/0) at 1.72 eV. That puts (+2/0) 2.91 eV below HSE06's conduction-band bottom.", "At a charge of +2, its 4 nearest Zn (at first 2.06 Å away) move about 0.65 Å outwards. At a charge of 0, its 4 nearest Zn (at first 2.06 Å away) move by under 0.05 Å on average.", "No run was made at a negative charge, since the search stops where PBEsol shows no level of the defect's own for more electrons, so such a state isn't ruled out.", "The study in r²SCAN has these doubts, which the hybrid hasn't tested. With the Fermi level at the conduction-band bottom, N on O's site and a distant vacancy of N together cost 1.9 eV less, so there this vacancy may turn into such a pair."]}, "run_times": {"this_property": ["Our DFT code, r²SCAN DFPT permittivity and Born charges with their ground state (23 atoms, 32 k-points, further k-points of its own for the field's response): 14 s on 16 vCPUs (AMD EPYC).", "Our DFT code, RPA@r²SCAN dielectric matrix at one q-point with its ground state (23 atoms, 2 k-points, 1,077 empty bands, 150 eV screening cutoff): 21 s on 16 vCPUs (AMD EPYC).", "Our DFT code, DD-RSH-CAM single point (23 atoms, 3×3×3 k-mesh): 20 s on 16 vCPUs (AMD EPYC).", "Our DFT code, DD-RSH-CAM's screened stand-in single point with band energies (23 atoms, 3×3×3 k-mesh, bands at 4 k-points): 66 s on 16 vCPUs (AMD EPYC).", "Our DFT code, r²SCAN single point (23 atoms, 32 k-points): 6 s on 4 vCPUs (Intel Xeon 6975P-C).", "Our DFT code, HSE06 single point with band energies (23 atoms, 3×3×3 k-mesh, bands at 4 k-points): 37 s on 16 vCPUs (AMD EPYC).", "Our DFT code, r²SCAN single point with band energies (23 atoms, 5×5×5 k-mesh, bands at 4 k-points): 12 s on 4 vCPUs (Intel Xeon 6975P-C).", "Our DFT code, r²SCAN DFPT Γ-point phonons, permittivity and Born charges with their ground state (23 atoms, 32 k-points, further k-points of its own for the field's response): 49 s on 16 vCPUs (AMD EPYC).", "pydefect, finite-size charge corrections, 8 runs: 2 to 3 s each on 4 vCPUs, summing to 21 s.", "Its runs, timed or not, include those on the perfect crystal, and the semilocal search for the defect's structures."]}}